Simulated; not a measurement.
{"formula": "ScCu8In3", "space_group": "R3m", "property": "Bader charges", "method": {"name": "r²SCAN, with Bader's analysis of the density", "program": "our DFT code", "known_error": "In our tests on over 100 crystals, our DFT code's and VASP's mean charges of an element differed by 0.01 e in the median, and by about 0.3 e at most, in perchlorates, where our DFT code's match a calculation with all the electrons."}, "notes": ["Sites are numbered by element in the order of the structure's list, and are given only where an element's atoms differ by 0.05 e or more.", "A Bader charge is not an oxidation state: in a salt it's usually smaller, and in an alloy it also counts how the atoms share the space.", "Our own script averages the atoms' charges, and gives any maximum of the density on a bond between two like atoms of a non-metal or metalloid to those atoms.", "Electrons between the atoms, as in an electride, count as an atom's unless the density has a maximum there."], "values": {"mean_charges_e": {"Sc": 1.58, "Cu": -0.29, "In": 0.25}, "charges_of_unlike_sites_e": {"Cu1": -0.19, "Cu2": -0.39, "Cu3": -0.31, "Cu4": -0.27, "In1": 0.1, "In2": 0.43, "In3": 0.22}, "mean_basin_volumes_Å3": {"Sc": 11.0, "Cu": 13.5, "In": 18.4}}, "structure": {"cell": {"a": 4.971, "c": 24.454}, "sites": [["Sc", "3a", 0, 0, 0], ["Cu", "3a", 0, 0, 0.1868], ["Cu", "3a", 0, 0, 0.687], ["Cu", "9b", 0.1669, 0.8331, 0.2704], ["Cu", "9b", 0.1666, 0.8334, 0.7701], ["In", "3a", 0, 0, 0.3736], ["In", "3a", 0, 0, 0.4987], ["In", "3a", 0, 0, 0.8759]], "relaxed_in": "r²SCAN", "starting_structure": "a calculated one from the Alexandria database"}, "ground_state": {"method": "r²SCAN", "program": "our DFT code", "energy_above_hull_meV_per_atom": 5, "magnetic_order": "none"}, "run_times": {"this_property": ["Our DFT code, r²SCAN single point with Bader charges (12 atoms, 500 k-points): 65 s on 4 vCPUs (AMD EPYC)."]}}